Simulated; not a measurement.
{"title": "HCl breaking the Si–Si back bond of (*Si)₃Si(CH₃), on Si(111), with one CH₃ on each top Si atom", "sort": "cleavage of a back bond", "process": "chemical etching, by neutral molecules or atoms in a vacuum, with no ions, light or solvent", "equation": "(*Si)₃Si(CH₃) + HCl(g) → (*Si)₂SiCl(CH₃) + *SiH", "notation": "A star marks an atom that is bound to the rest of the solid, a dot a dangling bond, and (g) one molecule or atom in the gas.", "surface": "Si(111), with one CH₃ on each top Si atom.", "molecules": ["HCl, hydrogen chloride"], "series": [{"series": "A molecule breaks one of a surface atom's bonds (the proton's relay: none; the surface: Si(111), with one CH₃ on each top Si atom; the site: 1; the bond: to *Si (a back bond); the atom's end groups: (CH₃); the atom's bonds to the solid: 3)", "what_changes": "the etchant", "here": "HCl"}, {"series": "A molecule breaks one of a surface atom's bonds (the etchant: HCl; the proton's relay: none; the atom's end groups: (CH₃); the atom's bonds to the solid: 3; the kind of bond: one to the solid)", "what_changes": "the surface and its site", "here": "Si(111), with one CH₃ on each top Si atom; site 1; (*Si)₃Si(CH₃); bond to *Si (a back bond)"}], "method": {"slab": "The slab was cut from the bulk crystal, with 3 bilayers and an H-capped back. The lowest bilayer and its H are held. For this record DFT relaxed all but the 27 held atoms of the slab's 99 (Si₅₄C₉H₃₆), in a periodic cell of 11.53 by 11.53 Å at 120° (1.15 nm²) that is 27.5 Å high. The cell's sides and the held atoms' places were set beforehand, with our DFT code, another plane-wave PAW code.", "dft": "Plane-wave PAW DFT in VASP 6.6.1, with a cutoff of 500 eV, a 2×2 mesh of k-points shifted from Γ by 0.5 and 0.5 of a step, Gaussian smearing of 0.01 eV and a dipole correction. Each gas is one molecule in a box, at the same cutoff. The PAW datasets are VASP's C_GW_new, Cl_h, H_GW and Si, whose projectors are applied in real space on slabs. Structures were converged on r²SCAN+rVV10's own forces, to 0.03 eV/Å unless a doubt says otherwise, by our optimiser, in which a learned potential only chooses the next point. Each energy is then a single point from a fresh start, with its total moment held at a whole number. Where a closed shell on a slab had orbitals that polarise easily, or a narrow gap, a start with opposed moments was tried too, and a triplet if that won, if the gap was narrow or, in r²SCAN+rVV10, if one atom had filled and empty levels close together. A molecule with a small gap was tried at other total moments. Other methods began from r²SCAN+rVV10's moments, and on a slab kept an open shell's total. The lowest state is given, and that search can miss a lower one. The values in HSE06-D3(BJ), rev-vdW-DF2 and RPBE are such single points on r²SCAN+rVV10's structures, and not those methods' own minima or saddles. RPBE has no dispersion term, so can put a state that dispersion binds, as it does a large adsorbed molecule, far too high. Short launches in RPBE start each run, seed its spins, and print the charges of r²SCAN+rVV10's orbitals, which they then hold still. Their energies and forces, of which VASP can warn, aren't used. HSE06's exact exchange is on VASP's coarser grid (PRECFOCK = Fast), which by an estimate puts about 1% of such cases off by 0.02 to 0.05 eV, or over 10% of a small value.", "search": "Paths were searched with the potential PET-MAD (PET-MAD-S 1.6, learned from r²SCAN without spin), with D3(BJ) added. From 3 choices of reacting atoms it relaxed 111 poses with the bonds half made, tried to climb from 20 of them to saddles, and drove the bonds from 10 other starts, and found 8 paths, repeats included. 4 of the lowest paths were then tried in DFT. The record gives one that runs downhill from the gas if there is one, and otherwise the lowest, preferring those without side reactions. Each saddle has a negative curvature in DFT, and was followed down on both sides. A lower path, or another reaction altogether, may exist. Any barrier between the gas and the path's start wasn't searched for in DFT. Beside those counts, a second search from 32 new starts, with another learned potential, offered DFT one further path. The path that is given came from it. The lowest product was also sought by a second search, from new starts.", "clusters": "A value “on a cluster” is the slab's in HSE06-D3(BJ), plus the named method's less HSE06-D3(BJ)'s on CH19ClSi7, which is cut from each structure around the reacting atoms, with H on its 15 cut bonds. A gas is its own cluster. Those runs are PySCF's, all-electron and scalar-relativistic (X2C), with density fitting and no counterpoise correction. The functionals are in x2c-TZVPPall with added diffuse functions, and the VV10 and rVV10 terms are evaluated on densities that were converged without them. CCSD(T) is on restricted Hartree–Fock orbitals in x2c-TZVPPall, with a frozen core, and without the empty natural orbitals that MP2 and HSE06 hardly fill. MP2 adds those orbitals and the step to x2c-QZVPPall with diffuse functions, without extrapolating. Whatever the cluster leaves out, such as most of a molecule's binding by dispersion, stays the hybrid's. As a test of the cut, the change from r²SCAN+rVV10 to HSE06-D3(BJ) in the barrier differs by 0.02 eV between cluster and slab, or 1% of that value. In six steps of deposition, ωB97M-V's values on a cluster lay a mean 0.07 eV (6%) from its values on the whole slab in our DFT code, mostly binding more, and 0.19 eV (25%) for one adsorption.", "zero_point_terms": "They are harmonic, from the vibrations of 13 atoms at and around the reacting bonds, with all the others held. DFT's are from central differences of 0.03 Å, which soften the turning of an X–H, so that a free H₂'s or HF's reads up to about 200i cm⁻¹. "}, "known_errors": ["Where 17 saddles from the same search were set against experiments, mostly for small molecules on silicon and metals, r²SCAN+rVV10's energy from the gas was off by 0.38 eV on average (70% of their mean size), and too low in 16. Against seven measured activation energies of eliminations from silanes, halodisilanes and germanes in the gas, r²SCAN+rVV10 with zero-point terms was off by 0.18 eV on average (8%), and missed our mark on the changes between like reactions (0.28 eV off, or about 100% of their mean size). On those molecules ωB97M-V (7%) and CCSD(T) (5%) met our marks. The highest step of one atom's removal didn't predict the measured activation energies of eight whole etches of Si and SiO₂, and missed our mark. Three of those, all by halogens or their atoms, had a stage for which no path to a stable product was found, and the other five were off by 0.8 eV on average (about 80%). These checks, and any counts of repeated searches, are from calculations in our DFT code, another code. The quickest 26 of 28 steps that were searched afresh in both codes had the same sort of outcome, though in one a search found only a part of the path. Their r²SCAN+rVV10 barriers and other energies differed by a mean 0.018 eV (under 2%), and by at most 0.05 eV but for two reaction energies (0.13 and 0.28 eV), whose searches probably found different products. The other 2 weren't compared.", "In a random 44 steps with a whole barrier, a harder search from another seed moved that by a mean 0.04 eV (3%), and lowered no highest saddle by over 0.05 eV, but in two it found only a barrier 0.3 or 0.5 eV (5 or 48%) higher. Of eight with a partial or stray path, it lowered one by 1.05 eV (75% of those barriers' mean). Of 11 with no barrier, it gave a saddle in one. ", "Energies are electronic ones, extrapolated to no smearing, with no zero-point, thermal or entropy terms and no spin–orbit coupling. They hold for this slab and coverage, and the slab's size wasn't varied for this case."], "reacting_bonds": {"mechanism_searched": "The reacting Si atom gains Cl, and the Si atom from which it parts gains H.", "site_and_mechanism": "directly", "bonds_to_form": ["Si46–Cl100", "Si45–H101"], "bonds_to_break": ["Cl100–H101", "Si46–Si45"]}, "outcome": "One saddle was found on the path.", "values": [{"quantity": "barrier", "definition": "The energy of the saddle less that of the path's start.", "eV": {"r²SCAN+rVV10": 2.09, "CCSD(T) on a cluster": 2.39, "HSE06-D3(BJ)": 2.25, "rev-vdW-DF2": 2.04, "RPBE": 2.83, "ωB97M-V on a cluster": 2.27}, "agreement": "The slab's 3 methods with dispersion span 0.21 eV, or 10% of r²SCAN+rVV10's value.", "zero_point_term_to_add_eV": {"r²SCAN+rVV10": -0.01}}, {"quantity": "saddle's energy from the gas", "definition": "The energy of the saddle less that of the reactants apart. It's negative where the saddle lies below the gas's level.", "eV": {"r²SCAN+rVV10": 1.95, "CCSD(T) on a cluster": 2.27, "HSE06-D3(BJ)": 2.1, "rev-vdW-DF2": 1.9, "RPBE": 2.86, "ωB97M-V on a cluster": 2.14}, "agreement": "The slab's 3 methods with dispersion agree on the sign, and span 0.20 eV, or 10% of r²SCAN+rVV10's value. RPBE, without dispersion, has the same sign as r²SCAN+rVV10.", "zero_point_term_to_add_eV": {"r²SCAN+rVV10": 0.01}}, {"quantity": "reverse barrier", "definition": "The energy of the saddle less that of the path's end.", "eV": {"r²SCAN+rVV10": 1.01, "CCSD(T) on a cluster": 1.26, "HSE06-D3(BJ)": 1.11, "rev-vdW-DF2": 0.96, "RPBE": 0.92, "ωB97M-V on a cluster": 1.28}, "agreement": "The slab's 3 methods with dispersion span 0.15 eV, or 15% of r²SCAN+rVV10's value.", "zero_point_term_to_add_eV": {"r²SCAN+rVV10": -0.09}}, {"quantity": "adsorption energy", "definition": "The energy of the path's start less that of the reactants apart. It's negative where the gas binds, before it reacts. Only places near the reacting sites were searched.", "eV": {"r²SCAN+rVV10": -0.15, "CCSD(T) on a cluster": -0.13, "HSE06-D3(BJ)": -0.15, "rev-vdW-DF2": -0.13, "RPBE": 0.03, "ωB97M-V on a cluster": -0.12}, "agreement": "The slab's 3 methods with dispersion agree on the sign, and span 0.02 eV, or 13% of r²SCAN+rVV10's value.", "zero_point_term_to_add_eV": {"r²SCAN+rVV10": 0.02}}, {"quantity": "reaction energy", "definition": "The energy of the path's end less that of the reactants apart. It's negative where the step releases energy. The product is the minimum in which this path ends, and may not be the lowest.", "eV": {"r²SCAN+rVV10": 0.94, "CCSD(T) on a cluster": 1.01, "HSE06-D3(BJ)": 0.99, "rev-vdW-DF2": 0.95, "RPBE": 1.94, "ωB97M-V on a cluster": 0.86}, "agreement": "The slab's 3 methods with dispersion agree on the sign, and span 0.05 eV, or 5% of r²SCAN+rVV10's value. RPBE, without dispersion, has the same sign as r²SCAN+rVV10.", "zero_point_term_to_add_eV": {"r²SCAN+rVV10": 0.1}}], "rate_constants": {"about": "log₁₀ of rates in s⁻¹ over one saddle at one site, by harmonic transition-state theory. Each takes its method's energies, and r²SCAN+rVV10's quantum vibrations of the atoms that the zero-point terms cover, with those under 50 cm⁻¹ raised to that. The spread is that of the methods with dispersion. It isn't the whole error, since tunnelling, other paths, anharmonic motion and the other atoms' entropy are left out. None is given where a barrier is too low for the theory, or from a molecule that the method binds by under 3kT. They haven't been checked against measurements, and aren't rates of growth or etching.", "tables": [{"of": "From the gas over the saddle. It's for a free site and an ideal gas at 1 Torr, and holds while adsorbed molecules mostly desorb again. None is given where they would mostly fill the site.", "rates": [{"celsius": 25, "log10_per_second": {"r²SCAN+rVV10": -30.6, "CCSD(T) on a cluster": -36.0, "HSE06-D3(BJ)": -33.2, "rev-vdW-DF2": -29.8, "RPBE": -46.0, "ωB97M-V on a cluster": -33.8}, "spread_in_decades": 6.2}, {"celsius": 250, "log10_per_second": {"r²SCAN+rVV10": -16.4, "CCSD(T) on a cluster": -19.5, "HSE06-D3(BJ)": -17.9, "rev-vdW-DF2": -16.0, "RPBE": -25.2, "ωB97M-V on a cluster": -18.3}, "spread_in_decades": 3.5}, {"celsius": 600, "log10_per_second": {"r²SCAN+rVV10": -8.8, "CCSD(T) on a cluster": -10.6, "HSE06-D3(BJ)": -9.7, "rev-vdW-DF2": -8.5, "RPBE": -14.0, "ωB97M-V on a cluster": -9.9}, "spread_in_decades": 2.1}]}, {"of": "From the path's start over the saddle. The molecule can desorb instead, so this doesn't rank gases by how readily they react.", "rates": [{"celsius": 25, "log10_per_second": {"r²SCAN+rVV10": -23.8, "CCSD(T) on a cluster": -28.9, "HSE06-D3(BJ)": -26.5, "rev-vdW-DF2": -22.9, "RPBE": null, "ωB97M-V on a cluster": -26.7}, "spread_in_decades": 6.0}]}, {"of": "Backwards from the path's end over the saddle.", "rates": [{"celsius": 25, "log10_per_second": {"r²SCAN+rVV10": -2.6, "CCSD(T) on a cluster": -6.8, "HSE06-D3(BJ)": -4.3, "rev-vdW-DF2": -1.7, "RPBE": -1.1, "ωB97M-V on a cluster": -7.2}, "spread_in_decades": 5.5}, {"celsius": 250, "log10_per_second": {"r²SCAN+rVV10": 4.3, "CCSD(T) on a cluster": 2.0, "HSE06-D3(BJ)": 3.4, "rev-vdW-DF2": 4.8, "RPBE": 5.2, "ωB97M-V on a cluster": 1.7}, "spread_in_decades": 3.1}, {"celsius": 600, "log10_per_second": {"r²SCAN+rVV10": 8.1, "CCSD(T) on a cluster": 6.6, "HSE06-D3(BJ)": 7.5, "rev-vdW-DF2": 8.4, "RPBE": 8.6, "ωB97M-V on a cluster": 6.5}, "spread_in_decades": 1.9}]}]}, "notes": ["Where two minima follow each other on the path, the saddle between them wasn't located. They can differ in conformation or in bonding.", "A separate search over sites and conformers found no product of this equation alone that lies more than 0.05 eV below this path's."], "states": {"about": "All of these are r²SCAN+rVV10's, unless a key names another method. An atom's number is its place in the cell, and a bonded neighbour is any atom within about 1.3 times the sum of the covalent radii, which at a saddle can be a mere contact. Energies count from the surface before the step, with any arriving gas far away. An imaginary wavenumber is from DFT's curvature along a direction that the optimiser's model gave, so its size is roughly a lower limit. Stiff vibrations are the harmonic ones above 1300 cm⁻¹, of the atoms around the reacting bonds alone. A slab's gap and edges are those of the whole thin slab at its k-points, surface states and underside included, so they aren't the material's own. Those points omit Γ, so they can overstate even the slab's gap, and serve only to compare states. Where a molecule has no bound empty level, its LUMO is a state of its box. The dipole is the whole cell's, and is positive where its positive end is on top. Bader's charges are left out where their basins were doubtful, and on a slab with covalent bonds between like atoms, where their signs can mislead. Hirshfeld's are on another scale, and are usually several times smaller. ", "in_order": [{"state": "the surface before the step", "is": "a minimum", "lengths_Å": {"Si46–Si45": 2.36}, "stiff_vibrations_per_cm": [1446, 1448, 3024, 3109, 3111], "bonded_neighbours_Å": {"Si45": "Si30 2.35, Si54 2.35, Si46 2.36, Si48 2.36", "Si46": "C64 1.91, Si37 2.36, Si45 2.36, Si43 2.36"}, "hirshfeld_charges_e": {"Si45": -0.01, "Si46": 0.1}, "gap_eV": {"r²SCAN+rVV10": 1.38, "HSE06-D3(BJ)": 1.81}, "band_edges_from_the_vacuum_eV": {"r²SCAN+rVV10": {"highest_filled": -4.1, "lowest_empty": -2.71}, "HSE06-D3(BJ)": {"highest_filled": -4.37, "lowest_empty": -2.56}}, "dipole_e_Å": 0.59}, {"state": "the arriving gas", "is": "a molecule of HCl", "lengths_Å": {"Cl100–H101": 1.28}, "stiff_vibrations_per_cm": [2979], "bonded_neighbours_Å": {"Cl100": "H101 1.28", "H101": "Cl100 1.28"}, "hirshfeld_charges_e": {"Cl100": -0.11, "H101": 0.11}, "homo_lumo_gap_eV": {"r²SCAN+rVV10": 7.79, "HSE06-D3(BJ)": 8.3}}, {"state": "the path's start", "is": "a minimum", "energy_eV": -0.15, "lengths_Å": {"Si46–Cl100": 5.49, "Si45–H101": 5.11, "Cl100–H101": 1.28, "Si46–Si45": 2.36}, "stiff_vibrations_per_cm": [1446, 1452, 2876, 3006, 3094, 3103], "bonded_neighbours_Å": {"Si45": "Si30 2.35, Si46 2.36, Si54 2.36, Si48 2.36", "Si46": "C64 1.91, Si37 2.35, Si43 2.35, Si45 2.36", "Cl100": "H101 1.28", "H101": "Cl100 1.28"}, "hirshfeld_charges_e": {"Si45": -0.01, "Si46": 0.1, "Cl100": -0.1, "H101": 0.09}, "gap_eV": {"r²SCAN+rVV10": 1.38, "HSE06-D3(BJ)": 1.81}, "dipole_e_Å": 0.36}, {"state": "the saddle", "is": "a saddle", "energy_eV": 1.95, "lengths_Å": {"Si46–Cl100": 3.43, "Si45–H101": 1.67, "Cl100–H101": 2.14, "Si46–Si45": 2.81}, "angles_deg": {"H101–Cl100–Si46": 23, "Si45–Si46–Cl100": 62, "Cl100–H101–Si45": 118, "Si46–Si45–H101": 33}, "imaginary_wavenumber_per_cm": 261, "stiff_vibrations_per_cm": [1413, 1418, 1599, 3061, 3158, 3167], "bonded_neighbours_Å": {"Si45": "H101 1.67, Si48 2.36, Si54 2.36, Si30 2.45, Si46 2.81", "Si46": "H101 1.67, C64 1.87, Si43 2.33, Si37 2.33, Si45 2.81", "Cl100": "none", "H101": "Si45 1.67, Si46 1.67"}, "hirshfeld_charges_e": {"Si45": 0.1, "Si46": 0.18, "Cl100": -0.29, "H101": -0.04}, "gap_eV": {"r²SCAN+rVV10": 1.41, "HSE06-D3(BJ)": 1.84}, "dipole_e_Å": -0.05}, {"state": "intermediate 1", "is": "a minimum", "energy_eV": 1.87, "lengths_Å": {"Si46–Cl100": 3.33, "Si45–H101": 1.58, "Cl100–H101": 2.72, "Si46–Si45": 3.12}, "other_bonds_since_the_reactants": "Si45–Cl100 and Si46–H101 formed"}, {"state": "the path's end", "is": "a minimum", "energy_eV": 0.94, "lengths_Å": {"Si46–Cl100": 2.13, "Si45–H101": 1.5, "Cl100–H101": 2.67, "Si46–Si45": 3.43}, "stiff_vibrations_per_cm": [1449, 1453, 2085, 3049, 3119, 3197], "bonded_neighbours_Å": {"Si45": "H101 1.50, Si30 2.32, Si54 2.34, Si48 2.34", "Si46": "C64 1.89, Cl100 2.13, Si37 2.38, Si43 2.38", "Cl100": "Si46 2.13", "H101": "Si45 1.50"}, "hirshfeld_charges_e": {"Si45": 0.04, "Si46": 0.2, "Cl100": -0.02, "H101": -0.1}, "gap_eV": {"r²SCAN+rVV10": 1.45, "HSE06-D3(BJ)": 1.88}, "dipole_e_Å": 0.47}]}, "structures": {"about": "Positions in Å of the reacting groups and the atoms that hold them, with the vacuum along +z. The minima and saddles are r²SCAN+rVV10's. The slab is periodic in its plane, so two bonded atoms may be printed a cell apart.", "the path's start": "Si30 3.84 2.22 11.41; Si37 5.77 5.55 13.76; Si43 1.91 5.55 13.76; Si45 3.84 2.22 13.76; Si46 3.84 4.44 14.52; Si48 5.76 1.11 14.56; Si54 1.92 1.11 14.55; C64 3.86 4.43 16.44; Cl100 3.57 2.84 19.76; H101 3.73 3.53 18.69", "the saddle": "Si30 3.84 2.26 11.53; Si37 5.82 5.54 13.71; Si43 1.86 5.54 13.71; Si45 3.85 2.04 13.97; Si46 3.84 4.76 14.67; Si48 5.87 1.03 14.61; Si54 1.82 1.03 14.61; C64 3.85 5.35 16.45; Cl100 3.84 2.46 17.21; H101 3.85 3.17 15.19", "the path's end": "Si30 3.84 2.13 11.33; Si37 5.77 5.65 13.89; Si43 1.91 5.65 13.89; Si45 3.84 2.13 13.64; Si46 3.84 5.19 15.20; Si48 5.79 1.16 14.51; Si54 1.90 1.16 14.51; C64 3.84 6.24 16.77; Cl100 3.85 3.44 16.41; H101 3.85 3.62 13.75"}, "run_times": ["search for the step's paths with the learned potential PET-MAD and D3(BJ) (101 atoms): 2,463 s on 16 vCPUs (AMD EPYC).", "starts for a second search with the learned potential PET-MAD and D3(BJ) (101 atoms): 449 s on 8 vCPUs (AMD EPYC).", "searches for saddles and their ends with a learned potential, and not DFT (101 atoms): 69 s on one shared H100.", "single points on a second search's paths with the learned potential PET-MAD and D3(BJ) (101 atoms): 30 s on 4 vCPUs (AMD EPYC).", "search for the lowest product with the learned potential PET-MAD and D3(BJ) (101 atoms): 311 s on 16 vCPUs (Intel Xeon).", "first guesses at the step's saddles with the learned potential PET-MAD and D3(BJ) (101 atoms): 249 s on 16 vCPUs (Intel Xeon).", "relaxations with a learned potential, and not DFT (101 atoms): 39 s on one shared H100.", "checks of the proposed structures with the learned potential PET-MAD and D3(BJ) (101 atoms): 25 s on 8 vCPUs (AMD EPYC).", "single points of a molecule or a capped cluster in HSE06-D3(BJ), ωB97M-V, r²SCAN+rVV10, in a triple-zeta basis, in PySCF, 5 runs (2 to 28 atoms): 6 to 363 s each on 8 vCPUs (AMD EPYC).", "CCSD(T) of a molecule or a capped cluster in a triple-zeta basis, with MP2 in a quadruple-zeta one, in PySCF, 4 runs (26 to 28 atoms): 868 to 2,141 s each on 16 vCPUs (AMD EPYC).", "CCSD(T) of a molecule or a capped cluster in a triple-zeta basis, with MP2 in a quadruple-zeta one, in PySCF (2 atoms): 8 s on 8 vCPUs (AMD EPYC)."]}